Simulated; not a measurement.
{"formula": "Ga2Te2IBr", "space_group": "Cm", "property": "refractive index and optical absorption", "method": {"name": "r²SCAN with spin–orbit coupling, by independent particles, with the shift that would give HSE06's gap without the coupling, and without excitons, local fields or phonons", "program": "dft", "known_error": "In our tests it missed 15 measured gaps of compounds of Tl, Pb or Bi by 0.4 eV on average, mostly too low, and eight refractive indices were 4% too high."}, "notes": ["Each transition is smeared by 0.1 eV, which limits how well an onset is placed.", "Local fields would lower the index and the absorption most for light polarised perpendicular to its chains.", "The onsets share the error of HSE06's gap. In our tests on 150 semiconductors to which it gave 1 to 4 eV, HSE06 missed the measured gap by 0.3 eV on average, and was up to about 1 eV too narrow in ionic ones.", "The remaining notes are on the crystal's structure and ground state.", "The gap in r²SCAN+rVV10 is typically 20 to 30% too narrow, by our tests.", "With spin–orbit coupling a gap in r²SCAN+rVV10 is usually too narrow, so it needn't be nearer the real one than the gap without."], "caution": "Some of these results are doubtful; see the notes after them.", "values": {"refractive_index_at_long_wavelengths": 2.4, "electronic_permittivity": 5.74, "refractive_index_at_589_nm": 2.62, "refractive_index_at_589_nm_by_polarisation": {"along c": 2.48, "perpendicular to the bc plane": 2.59, "along b": 2.76}, "birefringence_at_long_wavelengths": 0.158, "birefringence_at_589_nm": 0.278, "abbe_number": null, "onset_of_direct_absorption_at_1_per_μm_eV": 2.11, "onset_above_band_gap_eV": 0.68, "onset_of_direct_absorption_at_10_per_μm_eV": 3.09, "direct_absorption_at_589_nm_per_μm": 0.99, "efficiency_of_an_ideal_solar_cell_0.5_μm_thick_by_direct_absorption_percent": 14.5}, "structure": {"cell": {"a": 15.564, "b": 4.091, "c": 6.696, "beta": 95.21}, "sites": [["Ga", "2a", 0, 0, 0], ["Ga", "2a", 0.3353, 0, 0.0834], ["Te", "2a", 0.499, 0, 0.2522], ["Te", "2a", 0.8365, 0, 0.8306], ["I", "2a", 0.2252, 0, 0.3345], ["Br", "2a", 0.1019, 0, 0.7696]], "relaxed_in": "r²SCAN+rVV10", "starting_structure": "a calculated one from the Open Quantum Materials Database"}, "ground_state": {"method": "r²SCAN+rVV10", "program": "dft", "energy_above_hull_meV_per_atom": 46, "magnetic_order": "none"}, "notes_on_the_results": {"notes": ["Every transition is moved up by 0.50 eV, which without the coupling would make the least direct gap 1.90 eV, as in HSE06. The coupling narrows r²SCAN's least direct gap by 0.15 eV, to 1.25 eV, which the shift makes 1.75 eV. It narrows r²SCAN's band gap by 0.28 eV, and the same change turns the 1.71 eV in HSE06 into 1.43 eV.", "Direct absorption that is under 1 per μm, but can still matter in a thick piece, begins at the least direct gap of 1.75 eV.", "Some polarisation reaches 1 per μm at 1.91 eV, and at 2.76 eV all of them do, a spread of 0.85 eV. The first polarisation lies along b and the last at 29° from c, 90° apart.", "Up to 9 eV, the mean ε₂, smoothed by 0.1 eV, has peaks of 6.7 at 4.2 eV and 9.1 at 6.5 eV.", "Light of 589 nm lies above the direct gap, so the index there is the real part of a complex one, which we haven't tested and which can change fast with the wavelength. The mean index rises by 0.1658 from 656 to 486 nm, for an Abbe number of 9.7, which doesn't count, since the crystal absorbs at or near those wavelengths.", "Sunlight (AM1.5G) offers 31.7 mA/cm² above the band gap of 1.43 eV, of which a film 500 nm thick on a mirror, with no reflection at its front, absorbs 14.2 by direct transitions. With only the radiative loss of a perfect absorber with that gap, a film's efficiency would be 14.5%. With so indirect a gap a real film also absorbs with a phonon's help, as silicon does, and could be far more efficient.", "Without the coupling, by the same functional and shift, absorption would reach 1 per μm at 2.15 eV, which is 0.44 eV above its band gap of 1.71 eV; the spread between polarisations would be 0.99 eV; at 589 nm the absorption would be 0.82 per μm and the index 2.61; a film's efficiency would be 14.3%.", "The remaining notes are on the crystal's structure and ground state.", "The crystal's relaxation moved far from the starting structure."]}, "run_times": {"this_property": ["r²SCAN single point, 2 runs (6 atoms): 10 s (48 k-points) and 27 s (200 k-points) on 4 vCPUs (Intel Xeon).", "r²SCAN single point with band energies, 3 runs (6 atoms, 48 k-points): from 15 s (bands at 33 k-points) to 19 s (bands at 98 k-points) on 4 vCPUs (Intel Xeon), summing to 51 s.", "HSE06 single point with band energies (6 atoms, 80 k-points, bands at 4 k-points): 26 s on 16 vCPUs (Intel Xeon).", "r²SCAN+SOC single point with band energies (6 atoms, 48 k-points, with a search for the band edges over many further k-points): 15 s on 16 vCPUs (Intel Xeon).", "r²SCAN+SOC single point with independent-particle optics (6 atoms, 270 k-points, 2,160-point k-mesh for the optics, 156 bands): 6.8 min on 16 vCPUs (Intel Xeon).", "r²SCAN single point with independent-particle optics (6 atoms, 270 k-points, 2,160-point k-mesh for the optics, 78 bands): 85 s on 16 vCPUs (Intel Xeon).", "r²SCAN single point with independent-particle optics (6 atoms, 120 k-points, 60-point k-mesh for the optics, 78 bands, k·p interpolation between the k-points): 79 s on 4 vCPUs (Intel Xeon).", "Together these used 2.6 vCPU-hours."]}}